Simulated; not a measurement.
{"formula": "Ag2In2Se3S", "space_group": "C2", "property": "point defect", "of": {"defect": "N on S's site"}, "method": {"name": "r²SCAN+rVV10 supercell at one k-point, searched from several starting structures in PBEsol, corrected for its size, and set against HSE06's band edges", "program": "VASP 6.6.1, with our DFT code for the band edges and the permittivity, and pydefect 0.10.1 for the correction", "known_error": "Twenty-four acceptors' levels were 0.26 eV from measured ones on average, and mostly too deep; formation energies were 0.5 eV off for Schottky and Frenkel pairs, nearly all in halides, and a like calculation of neutral oxygen vacancies was 0.8 eV off."}, "notes": ["Charges from +1 to −1 were calculated, in a supercell of 48 atoms whose images lie 11.3 Å apart. There, at one mean-value k-point, away from Γ, VASP relaxed six defect structures with PBEsol, and then, with r²SCAN+rVV10, the best at each charge that the defect held. A relaxation stops, often at its first step in the second functional, once it is predicted to gain under 4 meV more in the first or 8 meV in the second, and that gain is counted. One that runs out of steps may have up to 50 meV left. The size correction (after Kumagai and Oba) uses a static permittivity of 10.5 to 11.5 by axis.", "N₂ is taken as no richer than at 1000 K and 1 bar, and all else is at 0 K.", "The remaining notes are on the crystal's structure and ground state.", "r²SCAN+rVV10 puts Cu's and Ag's filled d levels too high, so such a compound's gap is typically 0.6 to 1.1 eV too narrow, and can close."], "caution": "Some of these results are doubtful; see the notes after them.", "structure": {"cell": {"a": 13.032, "b": 6.131, "c": 5.966, "beta": 117.44}, "sites": [["Ag", "4c", 0.1118, 0, 0.8065], ["In", "4c", 0.1266, 0.5084, 0.3721], ["Se", "2a", 0, 0.7637, 0], ["Se", "4c", 0.2403, 0.2386, 0.2365], ["S", "2b", 0, 0.292, 0.5]], "relaxed_in": "r²SCAN+rVV10", "starting_structure": "a calculated one, made by putting other elements into a structure from the Materials Project or the Crystallography Open Database and relaxing it with the learned potential PET-OMat"}, "values": {"host_band_gap_eV": 1.17, "stable_charges": [0, -1], "transition_levels": [{"charges": "0/-1", "above_valence_band_eV": 0.61, "below_conduction_band_eV": 0.55}], "formation_energy_with_fermi_level_at_valence_band_top_eV": {"+1": 3.93, "0": 3.41, "-1": 4.03}, "formation_energy_with_fermi_level_in_mid_gap_eV": 3.41, "growth_for_these_energies": {"favours_the_defect": "most", "chemical_potentials_from_elements_at_0_K_eV": {"N": -1.03, "S": -0.5}, "in_equilibrium_with": ["elemental Ag", "N₂ gas at 1000 K and 1 bar", "solid AgIn₅S₈ from the Materials Project", "solid AgInSe₂ from the Materials Project"]}, "unpaired_electrons": {"0": 1, "-1": 0}}, "ground_state": {"method": "r²SCAN+rVV10", "program": "our DFT code", "energy_above_hull_meV_per_atom": 2, "magnetic_order": "none"}, "notes_on_the_results": {"notes": ["Aligned by the mean electrostatic potential, HSE06's valence-band top lies 0.36 eV below r²SCAN+rVV10's, and its conduction-band bottom 0.22 eV above r²SCAN+rVV10's, whose gap is 0.59 eV with the supercell's settings. Unless it is said below, a deep level stays put while those edges move, so its depth changes by that edge's shift.", "At a charge of −1, it has 2 In at 2.09 Å and 2 Ag at 2.21 Å, where S had 2 Ag at 2.49 Å and 2 In at 2.50 Å. At a charge of 0, with one unpaired electron and 31% of the atoms' spin on one N, it has 2 In at 2.12 Å and 2 Ag at 2.19 Å, where S had 2 Ag at 2.49 Å and 2 In at 2.50 Å.", "These energies put the crystal 2 meV per atom above its competing phases of other formulas, which is within the functional's error, so it is taken as level with them, which narrows the chemical potentials' range or fixes them.", "The following capture's numbers are only for information, and aren't settled, since its level may in truth be shallow. At a charge of −1 the defect can capture a hole from the valence-band top, which frees 0.61 eV. The atoms then move, by 3.8 amu^½ Å in mass-weighted distance, and give 0.12 eV to phonons, so the emission peaks at 0.50 eV. Of that relaxation, 0.05 eV is the correction for the cell's size, mostly for the ions' polarisation beyond it. The motion and its forces are only those within the cell. They relax too little within the cell for the phonons' energy to be told from noise, but by a classical estimate the band is 0.18 eV wide at half its height at 300 K. As it came, that energy is 23 meV, for a Huang–Rhys factor of 5.2, which is only for information. The two states' parabolas cross 0.52 eV up, which is the classical barrier to capture without light. Any error in HSE06's gap passes into these energies.", "At a charge of +1 at least one starting structure didn't settle, or rearranged the whole cell, and is left out.", "At a charge of +1, where it isn't stable, the last carriers may be the band's own, which only so small a cell holds near the defect. The depth of the level (0/−1) is nearly all the valence-band top's move to HSE06's and the size correction, so it may in truth be shallow. Only the nearest neighbours are listed, so longer bonds may be left out."]}, "run_times": {"this_property": ["Our DFT code, r²SCAN single point, 2 runs (8 atoms): 6 s (50 k-points) and 24 s (200 k-points) on 4 vCPUs (AMD EPYC).", "Our DFT code, r²SCAN single point with band energies (8 atoms, 135 k-points, bands at 179 k-points): 15 s on 16 vCPUs (AMD EPYC).", "Our DFT code, r²SCAN single point with band energies, 2 runs (8 atoms): 18 s (135 k-points, bands at 5 k-points) and 23 s (5×5×5 k-mesh, bands at 4 k-points) on 4 vCPUs (AMD EPYC).", "Our DFT code, HSE06 single point (8 atoms, 75 k-points): 78 s on 16 vCPUs (AMD EPYC).", "Our DFT code, r²SCAN DFPT Γ-point phonons, permittivity and Born charges with their ground state (8 atoms, 200 k-points, further k-points of its own for the field's response): 2.3 min on 16 vCPUs (AMD EPYC).", "pydefect, finite-size charge corrections, 7 runs: 2 to 3 s each on 4 vCPUs (AMD EPYC), summing to 20 s.", "Its runs, timed or not, include those on the perfect crystal, and any on an element, but not those behind its hull of competing phases."]}}